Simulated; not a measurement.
{"formula": "ZrIr", "space_group": "Pm-3m", "property": "relaxed structure and ground state", "method": {"name": "rVV10", "program": "VASP 6.6.1", "in_general": "The crystal is relaxed with density functional theory in VASP, a plane-wave PAW code, using rVV10, a nonlocal van der Waals functional, with spin. DFT starts from a learned potential's guess (PET-MAD or PET-OMat) where that lies near the starting structure, and from the starting structure too where the guess goes far. A few collinear magnetic orders are tried wherever a moment survives, and the relaxation keeps the starting symmetry unless such an order lowers it. All this is at 0 K, for perfectly ordered crystals, without zero-point energy, spin–orbit coupling or a Hubbard U. VASP gives the energies, forces and stresses, and our own optimiser moves the atoms and the cell, with the stress corrected for the finite cutoff."}, "structure": {"cell": {"a": 3.334}, "sites": [["Zr", "1a", 0, 0, 0], ["Ir", "1b", 0.5, 0.5, 0.5]], "relaxed_in": "rVV10", "starting_structure": "a calculated one from the Materials Project", "before_relaxation": {"space_group": "Pm-3m", "cell": {"a": 3.317}, "sites": [["Zr", "1a", 0, 0, 0], ["Ir", "1b", 0.5, 0.5, 0.5]]}}, "values": {"volume_Å3_per_atom": 18.54, "density_g_per_cm3": 12.7, "formation_energy_eV_per_atom": -0.801, "band_gap_eV": 0.0, "magnetic_order": "none"}, "notes_on_the_results": {"notes": ["Relaxed ZrIr: space group Pm-3m, 2 atoms in the primitive cell, 18.54 Å³ per atom, 12.70 g/cm³", "Neighbours: Zr has 8 Ir at 2.89 Å and 6 Zr at 3.33 Å. Ir has 8 Zr at 2.89 Å and 6 Ir at 3.33 Å.", "Formation energy: −0.801 eV per atom, from hcp Zr (space group P6_3/mmc) and fcc Ir (space group Fm-3m).", "Magnetism: no moments. No lower state came from starting with parallel or opposed spins. The first, coarse run had moments, which died in the relaxation.", "Band gap (rVV10): none, so it is a metal. The density of states at the Fermi level, averaged over about 0.1 eV, is 0.97 per eV per atom."]}, "run_times": {"this_calculation": ["The learned potential PET-MAD, first guess at the structure, which DFT may not use (2 atoms): 11 s on 4 vCPUs (Intel Xeon).", "VASP, rVV10 single point, 7 runs (light settings): from 13 s (2 atoms, 1,024 k-points) to 65 s (4 atoms, 512 k-points, spin-polarised) on 16 vCPUs, summing to 3.9 min.", "The learned potential PET-OMat, finite-difference Hessian to precondition DFT's relaxation, 3 runs (2 atoms): 9 to 11 s each on 4 vCPUs (AMD EPYC), summing to 30 s.", "VASP, rVV10 relaxation, 3 runs (2 atoms, 3 steps): from 48 s (1,372 k-points, spin-polarised) to 57 s (2,916 k-points) on 16 vCPUs, summing to 2.6 min.", "VASP, rVV10 single point with band energies (2 atoms, 1,372 k-points, bands at 118 k-points): 22 s on 16 vCPUs (AMD EPYC).", "Together these used 1.9 vCPU-hours."]}}